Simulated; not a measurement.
{"formula": "Sc3Cu2Au", "space_group": "P4/mmm", "property": "electric field gradients and quadrupole couplings", "method": {"name": "r²SCAN", "program": "dft", "known_error": "These runs use's own PAW data, which differ from the ground state's."}, "notes": ["The gradients are for atoms at rest. Vzz is the tensor's principal value of largest size. A coupling is the size of eQVzz/h, for the isotope's tabulated quadrupole moment Q (Stone, IAEA, INDC(NDS)-0833, 2021). A site's number counts its element's sites in the structure's order.", "Spin–orbit coupling is left out, which can move the gradients at and beside Au. In our tests it moved some heavy elements' by next to nothing, and Bi's in Bi₂Se₃ by over half."], "caution": "Some of these results are doubtful; see the notes after them.", "structure": {"cell": {"a": 3.295, "c": 9.822}, "sites": [["Sc", "1a", 0, 0, 0], ["Sc", "2g", 0, 0, 0.3229], ["Cu", "2h", 0.5, 0.5, 0.161], ["Au", "1d", 0.5, 0.5, 0.5]], "relaxed_in": "r²SCAN", "starting_structure": "a calculated one from the Alexandria database"}, "values": {"sites": {"Sc1": {"Vzz_1e21_V_per_m2": 0.19, "asymmetry": 0.0, "isotope": "45Sc", "quadrupole_coupling_size_MHz": 1.01, "highest_NQR_line_MHz": 0.217}, "Sc2": {"Vzz_1e21_V_per_m2": 0.21, "asymmetry": 0.0, "isotope": "45Sc", "quadrupole_coupling_size_MHz": 1.1, "highest_NQR_line_MHz": 0.235}, "Cu": {"Vzz_1e21_V_per_m2": 0.76, "asymmetry": 0.0, "isotope": "63Cu", "quadrupole_coupling_size_MHz": 4.06, "highest_NQR_line_MHz": 2.03}, "Au": {"Vzz_1e21_V_per_m2": -10.4, "asymmetry": 0.0, "Vzz_axis": "along c", "isotope": "197Au", "quadrupole_coupling_size_MHz": 138, "highest_NQR_line_MHz": 69.1}}}, "ground_state": {"method": "r²SCAN", "program": "dft", "energy_above_hull_meV_per_atom": 15, "magnetic_order": "none"}, "notes_on_the_results": {"notes": ["By Löwdin's projections in the DFT code, Au's d orbitals hold 9.59 electrons, and dxy + dx²−y² − (dxz + dyz)/2 − dz² is +0.02, with z along the axis of Vzz. These counts move charge from anions to cations, so they compare only between sites with like neighbours, and to about 0.03 electron. A positive imbalance makes Vzz more positive, but uneven p orbitals, which aren't counted, often outweigh it.", "The gradient at Au is less sure than the known error says. Those of linear gold(I) were 11 to 38% too small, and those of square-planar gold(III) up to 1.9 mm/s off, most of all where the measured one is near zero.", "At Sc1, Sc2 and Cu, a coarser mesh of k-points may change the gradient by up to a quarter, or by 0.04 × 10²¹ V/m² where it is small."]}, "run_times": {"this_property": ["r²SCAN single point with electric field gradients (6 atoms, 3,888 k-points): 45 s on 4 vCPUs (Intel Xeon).", "r²SCAN single point with electric field gradients on a coarser k-mesh as a check (6 atoms, 1,800 k-points): 26 s on 4 vCPUs (Intel Xeon).", "r²SCAN single point (6 atoms, 864 k-points): 16 s on 4 vCPUs (AMD EPYC).", "Together these used 5.8 vCPU-minutes."]}}